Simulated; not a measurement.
{"formula": "Al2Se3", "space_group": "Pnma", "property": "spin–orbit splittings at the band edges", "method": {"name": "r²SCAN with spin–orbit coupling", "program": "dft", "known_error": "In our tests on 11 semiconductors with no atom heavier than tellurium, r²SCAN's split-off energies were typically 5% under the measured ones (in Carrier and Wei, arXiv:cond-mat/0403409), while its gaps are usually too narrow, and its spin splittings have had only one test against measurement (Sakano et al., arXiv:1205.3005)."}, "notes": ["The bands, and so the gap, were made self-consistent with spin–orbit coupling, with no atom moved.", "The crystal has an inversion, which with time reversal keeps every level twofold, so no band's spins are split.", "Coordinates of k are in the reciprocal axes of the conventional cell.", "The remaining notes are on the crystal's structure and ground state.", "The gap in r²SCAN is typically 20 to 30% too narrow, by our tests."], "values": {"r²SCAN_gap_without_the_coupling_eV": 2.77, "r²SCAN_gap_with_the_coupling_eV": 2.71, "valence_top_at": "Γ", "conduction_bottom_at": "zone-boundary point k = (0, 0.5, 0.5)", "valence_spin_splitting_meV": 0, "valence_spin_splitting_coefficient_α_eV_Å": 0, "conduction_spin_splitting_meV": 0, "conduction_spin_splitting_coefficient_α_eV_Å": 0}, "measured": ["Measured on Al2Se3 (α): band gap 3.1 eV.", "Measured on Al2Se3 (defect wurtzite, P63mc): band gap 3.1 eV (300 K)."], "structure": {"cell": {"a": 10.328, "b": 3.742, "c": 12.543}, "sites": [["Al", "4c", 0.1016, 0.25, 0.1128], ["Al", "4c", 0.2658, 0.25, 0.794], ["Se", "4c", 0.0748, 0.25, 0.9032], ["Se", "4c", 0.0935, 0.25, 0.3204], ["Se", "4c", 0.2336, 0.25, 0.6064]], "relaxed_in": "r²SCAN", "starting_structure": "a guess, made by putting other elements into another crystal's structure, and relaxing or resizing it with learned potentials"}, "ground_state": {"method": "r²SCAN", "program": "dft", "energy_above_hull_meV_per_atom": 0, "magnetic_order": "none"}, "notes_on_the_results": {"notes": ["Without the coupling, neither edge is a threefold level that lies clear of the other bands, so no split-off energy is given."]}, "run_times": {"this_property": ["r²SCAN+SOC single point with band energies (20 atoms, 20 k-points, with a search for the band edges over many further k-points): 22 s on 16 vCPUs (Intel Xeon)."]}}